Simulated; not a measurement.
{"formula": "Ti2Mn3Ge", "space_group": "P6_3/mmc", "property": "optical response and colour of a metal", "method": {"name": "r²SCAN", "program": "dft", "known_error": "In our tests on 21 metals, its reflectance near 633 nm missed the measured one by 4 percentage points in the median, but by 19 to 28 in copper, TiN and AuAl₂, and in an earlier test by 38 in VN."}, "notes": ["The spectrum is that of independent particles, without local fields or spin–orbit coupling. The free electrons' damping isn't calculated, but taken as 0.1 eV. The transitions between bands are smeared by 0.1 eV, and their lifetimes, which would smooth peaks and dips, are left out.", "A reflectance is a flat surface's at normal incidence, and the colour is that of its mirror reflection in daylight. They and ε are means over polarisations. The film is free-standing and has that mean ε, and the sunlight is AM1.5G. The sphere is far smaller than the wavelength, and a value for a range is a mean over photon energy.", "These are the figures of the magnetic order that is given, and can change much with that order. The plasma energy and colour can be far off if the moments are false. Its magnetic order, with its orbitals, has less symmetry than the structure, and so adds to any difference between polarisations. Domains, or warmth, would average that part out.", "The lowest plasmon is taken as the first energy at which ε₁ rises through zero with an ε₂ under 2, or under 5 if that zero is sharp. The strongest peak of energy loss can lie far higher. Over 8 eV ε₁ often grazes zero, so the plasmon can be many eV wide, and another zero could have counted. Its energy hasn't been tested against measurement.", "The remaining notes are on the crystal's structure and ground state.", "r²SCAN can give a metal moments that are too large, or that the real one lacks, and can choose the wrong order."], "caution": "The crystal's structure or ground state is in some doubt; see the notes after the results.", "values": {"unscreened_plasma_energy_of_free_electrons_eV": 2.24, "polarisation_of_plasmon_and_onset": "along c", "lowest_plasmon_eV": 18.71, "interband_onset_eV": null, "reflectance_percent": {"450 nm": 52, "550 nm": 52, "633 nm": 57, "650 nm": 57}, "permittivity_at_633_nm": {"ε1": -0.16, "ε2": 24}, "interband_ε2": {"0.5 eV": 51, "0.75 eV": 49, "1 eV": 45, "1.25 eV": 39, "1.5 eV": 32, "2 eV": 23, "3 eV": 18, "5 eV": 9.4}, "plasmonic_quality_−ε1/ε2_at_633_nm": 0.01, "colour_CIELAB": {"L*": 78, "a*": 2, "b*": 1, "C*": 2}, "sunlight_absorbed_by_an_opaque_piece_percent": 42, "daylight_through_a_10_nm_film_percent": 21, "width_of_hyperbolic_range_eV": null, "absorption_of_a_small_sphere_in_water_um2_per_um3": {"400 to 700 nm": 12, "700 to 1350 nm": 4.0}, "mean_interband_ε2_from_800_to_2500_nm": 43}, "structure": {"cell": {"a": 4.918, "c": 8.116}, "sites": [["Ti", "4f", "1/3", "2/3", 0.0634], ["Mn", "6h", 0.8271, 0.6542, 0.25], ["Ge", "2a", 0, 0, 0]], "relaxed_in": "r²SCAN", "starting_structure": "a calculated one from the Alexandria database"}, "ground_state": {"method": "r²SCAN", "program": "dft", "energy_above_hull_meV_per_atom": 59, "magnetic_order": "ferrimagnetic", "kind_of_order_is_decided_in_this_method": false}, "notes_on_the_results": {"notes": ["The free electrons' plasma energy is 2.24 eV (1.9 across c and 2.8 along c). The plasmon is given for light polarised along c, where the crystal conducts best. That polarisation's ε₁ first rises through zero at 0.52 eV, but with an ε₂ of 55 that is too damped to count as a plasmon. The lowest zero that is sharp, or has little loss, is the plasmon at 18.71 eV.", "For light polarised along c, the ε₂ of the transitions between bands is already over 1 at 0.3 eV, the lowest energy that is looked at, so no onset is given. A clear window, in which it stays under 1 just above the plasmon, is looked for only where the plasmon lies under 5 eV.", "At 633 nm, by axis, ε is −0.54 + 26i across c and 0.59 + 20i along c. Depending on the polarisation, the reflectance runs from 53 to 60%, a contrast of 6 points by the unrounded values.", "The absorption of a small sphere of it in water has no strong, clear peak between 0.5 and 5 eV, but rises to 56 μm² per μm³ by 5 eV. The sphere's plasmon needs ε₁ near −3.5 and a small ε₂.", "From 1.33 eV to 2.26 eV, ε₁ is negative for one polarisation and positive for another, and that is the widest of several such stretches. But to count as hyperbolic it has to be larger in size than ε₂ in both, and no such range is 0.05 eV wide. Within that stretch it comes nearest at 2.09 eV, where ε is −0.39 + 22i across c and 2.3 + 18i along c.", "The order of its spins splits polarisations that the structure makes alike, so its contrast between polarisations and any hyperbolic range may owe something to that order, and aren't given as values.", "The remaining notes are on the crystal's structure and ground state.", "The magnetic order is undecided, since the runs disagree on how the lowest states rank.", "In its magnetic order, a distortion strains the crystal by up to 2.0% and shifts atoms by up to 0.04 Å, which is averaged out in the structure that is given."]}, "run_times": {"this_property": ["r²SCAN single point with independent-particle optics (12 atoms, 480 k-points, 240-point k-mesh for the optics, 189 bands, k·p interpolation between the k-points, spin-polarised): 2.3 min on 16 vCPUs (AMD EPYC)."]}}